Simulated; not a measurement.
{"formula": "Sr4Ca3Ag", "space_group": "P4/mmm", "property": "orbital make-up of the electronic states", "method": {"name": "r²SCAN, with Löwdin's projections of the states", "program": "our DFT code", "known_error": "In our tests on 61 crystals, our DFT code and VASP agreed within 0.05 eV on a centre and 1 point on a share nine times in ten, but another choice of orbitals often changes a share by 10 to 60% of itself, and typically moves a centre by 0.1 eV, or by 0.3 for an early metal's d and 0.7 for a metal's p."}, "notes": ["Our DFT code projects the states on free atoms' orbitals, made orthogonal by Löwdin's method, and our own script averages over energy, so counts and shares are approximate."], "caution": "Some of these results are doubtful; see the notes after them.", "structure": {"cell": {"a": 4.03, "c": 21.763}, "sites": [["Sr", "2g", 0, 0, 0.1377], ["Sr", "2g", 0, 0, 0.4144], ["Ca", "1c", 0.5, 0.5, 0], ["Ca", "2h", 0.5, 0.5, 0.2753], ["Ag", "1d", 0.5, 0.5, 0.5]], "relaxed_in": "r²SCAN", "starting_structure": "a calculated one from the Alexandria database"}, "values": {"filled_shells": null, "shares_at_the_fermi_level_percent": null}, "ground_state": {"method": "r²SCAN", "program": "our DFT code", "energy_above_hull_meV_per_atom": 50, "magnetic_order": "ferromagnetic", "kind_of_order_is_decided_in_this_method": false}, "notes_on_the_results": {"notes": ["A run for this analysis departs from the ground state's: a moment differs by 0.17 μB. So one of the two isn't converged, or they are in different states. For that reason its figures, which follow, don't count as the crystal's values. Filled states per atom, of the shells that this analysis covers, with their centre, and in brackets their mean energies around the 10% and the 90% mark: Ag 4d, 9.9 electrons at −4.79 eV (−4.93 to −4.63). Energies are from the Fermi level, and states are counted down to −12 eV. A shell may have gaps between its marks, and a little weight in a distant band can pull either one far out.", "A run for this analysis departs from the ground state's: a moment differs by 0.17 μB. So one of the two isn't converged, or they are in different states. For that reason its figures, which follow, don't count as the crystal's values. States at the Fermi level, per eV and per atom of each element: Sr 4d 1.076, Ca 3d 0.648 and Ag 4d 0.029. So the states there are 50% Sr 4d, 23% Ca 3d and 27% in other orbitals. The d shells of Sr and Ca are wide enough to take in part of their neighbours' states, so their shares can be too high. All the states, of both spins, per eV and atom: 1.069 at the Fermi level. Below it they average 0.992 over 0.3 eV and 0.709 over 1.5 eV, and above it 1.073 and 1.447. Within 1.5 eV of the Fermi level, and averaged over about 0.1 eV, that density is highest (1.92) at +1.05 eV. It is lowest (0.47) at the lower end of that range.", "The remaining notes are on the crystal's structure and ground state.", "The magnetic order is undecided, since a rougher run with opposed spins, which are slight within the atomic spheres, ended near or below parallel spins and wasn't followed up. DFT often gives a metal weak moments that the real one lacks, so this one's may not be real."]}, "run_times": {"this_property": ["Our DFT code, r²SCAN single point with density of states, 6 runs (8 atoms, 768-point k-mesh for the density of states, spin-polarised): from 49 s (243 k-points) to 87 s (507 k-points) on 16 vCPUs (AMD EPYC), summing to 6.7 min.", "Of these, the runs added for the analysis of the shells (methods run: r²SCAN) used 52 vCPU-minutes.", "Of these, the runs added for the analysis of the Fermi level (methods run: r²SCAN) used 55 vCPU-minutes.", "A calculation may also rest on runs that weren't added for it."]}}